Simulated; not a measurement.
{"formula": "CuFeS2", "space_group": "I-42d", "property": "sound speeds, the Debye temperature, and rough estimates of the thermal conductivity", "method": {"name": "Christoffel's equation for sound, starting from the crystal as relaxed in vdW-DF-cx", "program": "VASP 6.6.1", "run_in": "vdW-DF-cx", "by_quantity": ["Debye temperature, longitudinal speed of sound, transverse speed of sound: vdW-DF-cx, from the elastic constants"], "in_general": "The elastic constants, from strained cells in the ground state's own method, give the speeds and the Debye temperature. Cahill's model gives the conductivity of a glass, and Slack's formula a rough one for the crystal, with no scattering calculated and the anharmonicity guessed from Poisson's ratio. In our test on 51 measured crystals, with r²SCAN's elastic constants, Slack's was typically off by a factor of 2.6, either way. The ground state's own program gives the stresses. Our own scripts fit the elastic constants to them, and apply the published formulas.", "caveats": ["The ground state's runs didn't search the filling of the open d or f shell, so a state of lower energy, perhaps with a gap, may have been missed."]}, "structure": {"cell": {"a": 5.196, "c": 10.227}, "sites": [["Cu", "4a", 0, 0, 0], ["Fe", "4b", 0, 0, 0.5], ["S", "8d", 0.26, 0.25, 0.125]], "relaxed_in": "vdW-DF-cx", "starting_structure": "a measured one from the Crystallography Open Database"}, "values": {"longitudinal_sound_speed_of_a_polycrystal_in_km/s": 4.92, "shear_sound_speed_of_a_polycrystal_in_km/s": 2.14, "Debye_mean_of_the_sound_speeds_in_km/s": 2.41, "highest_sound_speed_in_any_direction_in_km/s": 5.09, "lowest_sound_speed_in_any_direction_in_km/s": 1.8, "acoustic_impedance_of_a_polycrystal_in_MRayl": 21.7, "Debye_temperature_from_the_elastic_constants_in_K": 277, "least_lattice_thermal_conductivity_at_300_K_by_Cahill's_model_in_W/(m_K)": 0.7, "lattice_thermal_conductivity_at_300_K_by_Slack's_formula_in_W/(m_K)": null}, "notes_on_the_results": {"notes": ["Sound, from the elastic constants by VASP's vdW-DF-cx: in a polycrystal 4.92 km/s lengthwise and 2.14 in shear, from a bulk modulus of 80.2 GPa, a shear modulus of 20.2 GPa and a density of 4.41 g/cm³. Its acoustic impedance is 21.7 MRayl.", "The three waves' speeds in km/s are 4.75, 2.40 and 2.40 along a; 4.73, 2.40 and 2.40 along c. Over all directions they range from 1.80 to 5.09.", "Debye temperature: 277 K, from a mean speed of 2.41 km/s, which is over the single crystal's directions and weights the slowest waves most.", "Cahill's model gives 0.70 W/(m K) at 300 K for the conductivity that its lattice would have as a glass, which is roughly the least that it could have.", "In vdW-DF-cx it is a metal, whose electrons carry and scatter heat, so Slack's estimate is left out."]}, "run_times": {"this_calculation": ["The learned potential PET-OMat, finite-difference Hessian to precondition DFT's relaxation, 5 runs (8 atoms): 9 to 10 s each on 4 vCPUs (Intel Xeon), summing to 48 s.", "VASP, vdW-DF-cx relaxation in a fixed cell for the elastic constants, 5 runs (8 atoms, 13×13×13 k-mesh, spin-polarised): from 14 min (2 steps) to 1.8 h (4 steps) on 16 vCPUs, summing to 5.9 h.", "Together these used 95 vCPU-hours."]}}